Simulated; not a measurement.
{"formula": "Ca2PbCl6", "space_group": "P-31m", "property": "electric field gradients and quadrupole couplings", "method": {"name": "r²SCAN+rVV10", "program": "dft", "known_error": "In our tests on 74 crystals, 83 quadrupole couplings of various elements lay typically 10% from the measured ones, and within 25% four times in five, though small ones can be far off."}, "notes": ["The gradients are for atoms at rest. Vzz is the tensor's principal value of largest size. A coupling is the size of eQVzz/h, for the isotope's tabulated quadrupole moment Q (Stone, IAEA, INDC(NDS)-0833, 2021).", "Spin–orbit coupling is left out, which can move the gradients at and beside Pb. In our tests it moved some heavy elements' by next to nothing, and Bi's in Bi₂Se₃ by over half.", "We haven't compared a gradient at Pb with measurement, so the known error doesn't cover it.", "The remaining notes are on the crystal's structure and ground state.", "Without spin–orbit coupling, the gap in r²SCAN+rVV10 of a halide of Tl or Pb is typically about 10% too narrow.", "With spin–orbit coupling a gap in r²SCAN+rVV10 is usually too narrow, so it needn't be nearer the real one than the gap without."], "caution": "Some of these results are doubtful; see the notes after them.", "values": {"sites": {"Ca": {"Vzz_1e21_V_per_m2": 0.52, "asymmetry": 0.0, "isotope": "43Ca", "quadrupole_coupling_size_MHz": 0.508, "highest_NQR_line_MHz": 0.109}, "Pb": {"Vzz_1e21_V_per_m2": 2.4, "asymmetry": 0.0}, "Cl": {"Vzz_1e21_V_per_m2": 5.7, "asymmetry": 0.86, "Vzz_axis": "towards a neighbouring Pb", "isotope": "35Cl", "quadrupole_coupling_size_MHz": 11.3, "highest_NQR_line_MHz": 6.29}}}, "structure": {"cell": {"a": 6.997, "c": 6.094}, "sites": [["Ca", "2c", "1/3", "2/3", 0], ["Pb", "1b", 0, 0, 0.5], ["Cl", "6k", 0.3494, 0, 0.2447]], "relaxed_in": "r²SCAN+rVV10", "starting_structure": "a calculated one from the Alexandria database"}, "ground_state": {"method": "r²SCAN+rVV10", "program": "dft", "energy_above_hull_meV_per_atom": 36, "magnetic_order": "none"}, "notes_on_the_results": {"notes": ["By Löwdin's projections, Cl's p orbital along the axis of Vzz holds 1.77 electrons, and the two across it 1.88 each on average. These counts move charge from anions to cations, so they compare only between sites with like neighbours, and to about 0.03 electron. In our tests an imbalance of under 0.2 electron followed the gradient poorly.", "Where the asymmetry is near 1, Vzz's sign and axis say little."]}, "run_times": {"this_property": ["r²SCAN+rVV10 single point with electric field gradients (9 atoms, 150 k-points): 9 s on 4 vCPUs (AMD EPYC).", "r²SCAN+rVV10 single point (9 atoms, 150 k-points): 18 s on 4 vCPUs (Intel Xeon).", "Together these used 1.8 vCPU-minutes."]}}